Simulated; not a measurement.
{"formula": "AgCu4(AsO4)3", "space_group": "C2/c", "property": "magnetic ordering temperature, exchange couplings and magnons", "method": {"name": "r²SCAN+U (U = 3 eV on Cu) fit to collinear orders' energies, with a classical Monte Carlo", "program": "The DFT code and UppASD 6.0.2", "known_error": "Our tests had too few crystals with such spins to give its error."}, "notes": ["The couplings are from the energies of collinear orders, with the relaxed crystal held. 59 runs were made, in cells of up to 80 atoms. The k-meshes have 12 to 24 points.", "The magnons are from linear spin-wave theory without anisotropy.", "Without a U, this fit gave KCuF₃ five times its measured temperature, so with spins on Cu its temperatures may be far too high.", "The Curie–Weiss temperature is much rougher than an ordering temperature, and can have the wrong sign where couplings compete.", "A coupling's neighbours are the number of such pairs that an atom of its first site has, on average.", "With the same couplings, quantum spins S would have mean-field and Curie–Weiss temperatures (S + 1)/S times as large as these classical ones.", "With a U the couplings and magnons may still be too strong. Classical spins order too low, which can hide that in the temperature.", "An element's sites are numbered as they come in the structure.", "The remaining notes are on the crystal's structure and ground state.", "In our tests on ten oxides and oxychlorides of divalent Cu, the gap in r²SCAN with a U missed measured ones by 0.4 eV on average, and was from 1.0 too narrow to 0.4 too wide.", "r²SCAN+U can choose the wrong magnetic order, or give one to a crystal that really has none.", "Where Cu is beyond divalent, the gap and the moments can be false: r²SCAN with a U gave both to LaCuO₃, whose films are paramagnetic metals (Wang et al., arXiv:2504.07369, 2025)."], "structure": {"cell": {"a": 12.079, "b": 12.448, "c": 7.308, "beta": 118.09}, "sites": [["Ag", "4e", 0, 0.0113, 0.25], ["Cu", "4e", 0, 0.4955, 0.25], ["Cu", "4e", 0, 0.7351, 0.25], ["Cu", "8f", 0.2203, 0.1571, 0.6384], ["As", "4e", 0, 0.2767, 0.25], ["As", "8f", 0.2276, 0.1185, 0.1202], ["O", "8f", 0.044, 0.2033, 0.4657], ["O", "8f", 0.1033, 0.3768, 0.2582], ["O", "8f", 0.1175, 0.3887, 0.8251], ["O", "8f", 0.1459, 0.1684, 0.8774], ["O", "8f", 0.1686, 0.0048, 0.6175], ["O", "8f", 0.2215, 0.1929, 0.3074]], "relaxed_in": "r²SCAN+U (U = 3 eV on Cu)", "starting_structure": "a measured one from the Crystallography Open Database"}, "values": {"neel_temperature_K": 41, "mean_field_temperature_K": 119, "curie_weiss_temperature_K": -110, "model_keeps_the_order": true, "magnon_bandwidth_meV": 85, "fastest_magnon_speed_km_per_s": 11, "slowest_magnon_speed_km_per_s": 3.2, "mean_spins_with_what_they_induce_μB": {"Cu1": 1.0, "Cu2": 1.0, "Cu3": 1.0}, "chief_couplings": [{"pair": "Cu1–Cu2", "distance_Å": 2.98, "neighbours": 1, "spins": "opposed", "J_meV": -11.4}, {"pair": "Cu1–Cu2", "distance_Å": 6.35, "neighbours": 2, "spins": "opposed", "J_meV": -1.3}, {"pair": "Cu3–Cu3", "distance_Å": 3.37, "neighbours": 1, "spins": "parallel", "J_meV": 0.16}, {"pair": "Cu3–Cu3", "distance_Å": 5.35, "neighbours": 2, "spins": "opposed", "J_meV": 0.11}, {"pair": "Cu3–Cu3", "distance_Å": 5.67, "neighbours": 1, "spins": "parallel", "J_meV": 0.12}, {"pair": "Cu3–Cu3", "distance_Å": 5.86, "neighbours": 2, "spins": "parallel", "J_meV": 0.24}, {"pair": "Cu3–Cu3", "distance_Å": 6.13, "neighbours": 1, "spins": "opposed", "J_meV": 0.07}, {"pair": "Cu3–Cu3", "distance_Å": 6.16, "neighbours": 1, "spins": "parallel", "J_meV": -3.3}, {"pair": "Cu3–Cu3", "distance_Å": 6.39, "neighbours": 2, "spins": "opposed", "J_meV": -2.5}, {"pair": "Cu2–Cu3", "distance_Å": 3.4, "neighbours": 2, "spins": "opposed", "J_meV": 0.17}, {"pair": "Cu2–Cu3", "distance_Å": 5.77, "neighbours": 2, "spins": "parallel", "J_meV": 0.34}, {"pair": "Cu2–Cu3", "distance_Å": 5.97, "neighbours": 2, "spins": "parallel", "J_meV": 0.15}, {"pair": "Cu1–Cu3", "distance_Å": 3.62, "neighbours": 2, "spins": "opposed", "J_meV": -17.5}, {"pair": "Cu1–Cu3", "distance_Å": 5.08, "neighbours": 2, "spins": "opposed", "J_meV": -0.9}, {"pair": "Cu1–Cu3", "distance_Å": 5.34, "neighbours": 2, "spins": "parallel", "J_meV": 0.15}, {"pair": "Cu1–Cu3", "distance_Å": 5.71, "neighbours": 2, "spins": "parallel", "J_meV": 0.08}, {"pair": "Cu1–Cu3", "distance_Å": 7.19, "neighbours": 2, "spins": "parallel", "J_meV": -0.04}, {"pair": "Cu1–Cu1", "distance_Å": 3.66, "neighbours": 2, "spins": "opposed", "J_meV": -0.15}, {"pair": "Cu1–Cu1", "distance_Å": 7.31, "neighbours": 2, "spins": "parallel", "J_meV": 0.09}, {"pair": "Cu2–Cu2", "distance_Å": 5.4, "neighbours": 2, "spins": "parallel", "J_meV": -0.48}]}, "ground_state": {"method": "r²SCAN+U", "program": "dft", "energy_above_hull_meV_per_atom": 0, "magnetic_order": "antiferromagnetic"}, "notes_on_the_results": {"notes": ["They are fitted to E = −Σ J e·e over pairs of unit vectors, so a positive J favours parallel spins. There are 34 couplings, out to 7.5 Å, which take in those of longer bonds. Of the couplings, 14 are too small to tell from none, and taken as none. The fit misses the energies by 0.03 meV per spin, where those energies span 28 meV per spin.", "All of one atom's couplings add up to: Cu1 +51.6, Cu2 +13.7, Cu3 +20.9 meV. In such a sum each counts as positive where it favours this order. In the model, parallel spins lie 28 meV per spin above this order, with the structure held.", "In the model this order is stable against every small turn, so no spiral, canting or other order lies lower."]}, "run_times": {"this_property": ["r²SCAN+U single point, 59 runs (spin-polarised): from 21 s (40 atoms, 24 k-points) to 2.3 min (80 atoms, 12 k-points) on 16 vCPUs (AMD EPYC), summing to 63 min.", "UppASD, classical Heisenberg Monte Carlo temperature scan with the model's ground state and spin waves (16 spins and 128 couplings per cell, supercells of some thousands of spins): 18 s on 16 vCPUs (AMD EPYC).", "Together these used 17 vCPU-hours."]}}